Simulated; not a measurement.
{"property": "capture of carriers at a defect's level", "host": "monoclinic HfO₂", "formula": "HfO2", "space_group": "P2_1/c", "defect": "Cd on a site of Hf", "symbol": "Cd_Hf", "level": "(-1/-2)", "series": ["Capture at the levels of Cd_Hf in monoclinic HfO₂", "Capture at the (-1/-2) level of Cd_Hf in monoclinic HfO₂, alone and with a neighbouring defect", "Capture at the (-1/-2) level of defects on a site of Hf in monoclinic HfO₂", "Capture at the (-1/-2) level of Cd on a cation's site, in several hosts"], "method": "Every value is calculated by DFT, and not measured, in our plane-wave PAW DFT code. Each is under its method's name: the screened hybrid HSE06; DD-r²SCAN, which is r²SCAN with a share of 1/ε∞ = 0.22 of unscreened exact exchange; the middle-range hybrid HISS; or plain r²SCAN, whose gap is too narrow. The cell has 144 sites, on r²SCAN's lattice, with one mean-value k-point and smooth cutoffs centred on 510 eV (HSE06 and HISS) and 540 eV (DD-r²SCAN and r²SCAN). Each charge's start came from a search of many sites, shapes and spins in r²SCAN and HSE06. HSE06 relaxed those starts. To find two states that a downhill path joins, one charge's structure is then given the other charge and relaxed. Each method relaxed both states at those spins, and followed each along the line through the minima, with closed shells kept unpolarised. Lower electronic states were searched for at both minima's structures, and not at the other points. The points take a looser SCF tolerance than the default, which moved a test's energy by under 0.2 meV. Where the carrier leaves its orbital on the defect, the difference of the two curves is extended as a straight line. Levels have Kumagai and Oba's correction (Phys. Rev. B 89, 195205), and count from that method's own band edges. The ions beyond the cell are added, as a second vibration that a point charge displaces, to the relaxation energies, Huang–Rhys factors, light, barriers and cross-sections. Cross-sections follow Alkauskas, Yan and Van de Walle (Phys. Rev. B 90, 075202), on each method's anharmonic curves. All take HSE06's electron–phonon coupling with the bands within 26 meV of the edge, uncorrected for the cell's charge, and a point charge's Sommerfeld factor at HSE06's harmonic mean mass. That analysis is by our own code. There is no spin–orbit coupling, dispersion term, vibrational entropy or narrowing of the gap by vibrations.", "lab_check": {"result": "This kind missed most of the marks that were set before it was compared with measurements. Only its levels passed. The figures are HSE06's, mostly for Si, Ge and GaN, and no gate oxide or silicon nitride was checked.", "levels": "Passed in HSE06 and DD-r²SCAN, and missed in the other two. 55 of 57 were found, and missed by 0.13 eV on average (10% of the gap), and by up to 0.67. DD-r²SCAN's missed by 0.13, HISS's by 0.18 and r²SCAN's by 0.28. Differences within a host missed by 0.14 eV, which is 90% of their mean size, though those over 0.2 eV had the right sign in 93% of pairs. The only three in oxides (Ga₂O₃ and ZnO) were all about 0.4 eV too shallow (34 to 71% of their depth). HSE06's gaps of GaN and AlN are 8% too narrow, and the other hybrids' 5 to 16% too wide. Oxides' gaps may be further off.", "relaxation_energies": "Missed. 20 were too large by 0.17 eV on average (53% of the measured mean), as an offset and not a factor, and the other hybrids' were larger still. In GaN about 0.07 eV of that comes from how the measured ones are defined. Changes within a host were good to 28%, and those over 0.1 eV had the right sign in 96% of pairs. Ten phonon energies were 37% too low, largely as they leave out the ions beyond the cell.", "light": "Missed. All 16 energies were too low, by 0.45 eV on average (17%; DD-r²SCAN's missed by 12% and HISS's by 11%) and by up to 1.3 in ZnO, though changes over 0.2 eV within a host all had the right sign. Ten widths in GaN were within 11% on average, but their order was unreliable.", "cross_sections": "Missed badly. 30 of 44 got a value. The 16 that release under three times their relaxation energy were off by a median factor of 10, and by up to 10⁵. The other 14 were off by a median factor of about 6,000, and by up to 10¹⁰ or more, nearly all too low, as were all 7 at attractive centres.", "barriers": "Missed. The cross-sections' own had a value for only 11, which missed by 0.02 eV on average, or as much as their size. Of the 16 classical barriers on the curves, 8 were under 0.1 eV, and the rest were 0.12 to 2.3 eV. So a high barrier or a small cross-section here doesn't show that the real capture is slow."}, "known_error": "A random sample, of 69 levels of 25 defects, was repeated in HSE06 in a cell about twice as large, at one k-point. In gaps over 2 eV the levels moved by 0.3% of the gap on average, the relaxation energies by 1.5% of their mean and the barriers by 5% of theirs. In narrower gaps those were 1.3%, 7% and 27%, the last mostly in a few cases. Cross-sections typically moved under twofold, but at worst by over 10⁵ (in Ge). By the later, fuller set of those repeats, about one in nine distances between the minima, and one in seven Huang–Rhys factors, moved by 10% or more. Searching 26 crossings in all coordinates changed their barriers by about 20% of their mean, and lowered 5 by over 0.1 eV. In a small cell, VASP's HSE06 repeated 172 sums of the two relaxation energies to 0.3% of their mean in the wider gaps, and to 0.5% in the narrower. In one more it ended in another electronic state, and was 55% higher. A barrier that rests on an extended curve is rough. Searching 47 defects again, with three times the random moves, found a state that was over 0.1 eV lower at 5 of their 154 stable charges (3%), all in oxides.", "definitions": "Q is the mass-weighted distance along the straight line from the higher charge's minimum (x = 0) to the lower's (x = 1). A charge's relaxation energy is its energy at the other's structure above its own minimum. Its phonon energy is from the cell's curvature along Q about that minimum, and its Huang–Rhys factor counts the phonons in its relaxation. A barrier on the curves is the least classical energy at which the two states meet, with the carrier at its band's edge. Tunnelling or a crossing off the line can make a real activation energy far lower, and a repulsive centre's field adds to it. Marcus's is (released − λ)²/4λ, for the mean relaxation energy λ, where the two are within twofold. A capture is inverted if it releases more than the final charge's relaxation energy. Light's energies are vertical ones, between the level and that band's edge. They're given where they lie in the gap and both charges keep the carrier on the defect, and don't show that it glows. A width is at half height, for a Gaussian. It takes one vibration along the line for all those in the cell, and so is narrower than they would give wherever soft and stiff ones both take part. A cross-section is for direct capture by many phonons alone, into one final structure, and is the coefficient over √(3kT/m), with the density-of-states mass. It leaves out capture through excited or hydrogen-like states, other vibrations, Auger capture and light, so a real one can be far larger. The carrier is taken to be in its band, though many oxides trap holes by themselves. A host's atom between the sites, with an empty site beside it, has sometimes just swung aside by about 1 Å, with its bonds whole. A small v is a vacancy.", "notes_with_values_in_HSE06_unless_they_name_another_method": ["In this host HSE06 traps a hole with no defect, about 0.11 eV from its band's edge. So a defect binds one only by as much as its level is deeper than that.", "Some of these results are doubtful; see the notes after them."], "band_gap_eV": {"HSE06": 5.72, "DD-r²SCAN": 6.58, "HISS": 6.58, "r²SCAN": 4.59}, "level_above_valence_band_eV": {"HSE06": 1.1, "DD-r²SCAN": 1.56, "HISS": 1.61, "r²SCAN": 0.49}, "distance_between_the_minima_u½Å": {"HSE06": 3.14, "DD-r²SCAN": 3.31, "HISS": 3.44, "r²SCAN": 2.45}, "longest_move_of_an_atom_Å": {"HSE06": 0.21, "DD-r²SCAN": 0.18, "HISS": 0.17, "r²SCAN": 0.18}, "part_of_each_relaxation_energy_from_ions_beyond_the_cell_eV": 0.28, "states": [{"charge": -1, "net_spin_μB": 1, "structure_in_HSE06": "One Cd lies on a 7-fold site of Hf, with 7 O at 2.15 to 2.45 Å.", "relaxation_is_a_rough_one_from_an_extended_curve_in": "r²SCAN", "relaxation_energy_eV": {"HSE06": 0.91, "DD-r²SCAN": 1.06, "HISS": 1.21, "r²SCAN": 0.63}, "phonon_energy_meV": {"HSE06": 26, "DD-r²SCAN": 26, "HISS": 27, "r²SCAN": 22}, "Huang_Rhys_factor": {"HSE06": 27.0, "DD-r²SCAN": 33.0, "HISS": 38.0, "r²SCAN": 19.0}}, {"charge": -2, "net_spin_μB": 0, "structure_in_HSE06": "One Cd lies on a 7-fold site of Hf, with 7 O at 2.17 to 2.44 Å.", "relaxation_energy_eV": {"HSE06": 1.3, "DD-r²SCAN": 1.36, "HISS": 1.44, "r²SCAN": 0.86}, "phonon_energy_meV": {"HSE06": 29, "DD-r²SCAN": 29, "HISS": 29, "r²SCAN": 29}, "Huang_Rhys_factor": {"HSE06": 38.0, "DD-r²SCAN": 40.0, "HISS": 43.0, "r²SCAN": 24.0}}], "electron_capture": {"reaction": "Cd_Hf(-1) + e⁻ → Cd_Hf(-2)", "centre": "repulsive", "energy_released_eV": {"HSE06": 4.62, "DD-r²SCAN": 5.02, "HISS": 4.97, "r²SCAN": 4.1}, "Marcus's_barrier_eV": {"HSE06": "over 2.5", "DD-r²SCAN": "over 2.5", "HISS": "over 2.5", "r²SCAN": "over 2.5"}, "emitted_light_eV": {"HSE06": 3.32, "DD-r²SCAN": 3.66, "HISS": 3.52, "r²SCAN": 3.24}, "its_width_at_0_K_eV": {"HSE06": 0.56, "DD-r²SCAN": 0.56, "HISS": 0.57, "r²SCAN": 0.49}, "absorbed_light_that_frees_the_carrier_eV": {"HSE06": 5.54, "DD-r²SCAN": 6.07, "HISS": 6.17}, "doubts_on_the_cross_section": "In HSE06 the capture releases over three times its relaxation energy, where one vibration gives far too little, and other routes usually take over. The coupling along the line is very weak, as it is where symmetry forbids it, so other vibrations, or a band just past the edge, may carry the capture.", "direct_multiphonon_cross_section_at_300_K_cm²": {"HSE06": "under 1e-24", "DD-r²SCAN": "under 1e-24", "HISS": "under 1e-24", "r²SCAN": "under 1e-24"}, "in_HSE06": {"coupling_eV_per_u½Å": 0.0037, "coupling_taken_at": "Cd_Hf(-1)", "Sommerfeld_factor_at_300_K": 0.009}}, "hole_capture": {"reaction": "Cd_Hf(-2) + h⁺ → Cd_Hf(-1)", "centre": "attractive", "energy_released_eV": {"HSE06": 1.1, "DD-r²SCAN": 1.56, "HISS": 1.61, "r²SCAN": 0.49}, "barrier_rests_on_an_extended_curve_in": "HSE06, DD-r²SCAN, HISS and r²SCAN", "barrier_on_the_curves_eV": {"HSE06": 0.0, "HISS": 0.05, "r²SCAN": 0.01}, "Marcus's_barrier_eV": {"HSE06": 0.0, "DD-r²SCAN": 0.03, "HISS": 0.02, "r²SCAN": 0.02}, "emitted_light_eV": {"HSE06": 0.18, "DD-r²SCAN": 0.51, "HISS": 0.4}, "absorbed_light_that_frees_the_carrier_eV": {"HSE06": 2.4, "DD-r²SCAN": 2.92, "HISS": 3.05, "r²SCAN": 1.35}, "doubts_on_the_cross_section": "The coupling along the line is very weak, as it is where symmetry forbids it, so other vibrations, or a band just past the edge, may carry the capture. An attractive centre often captures much faster through its hydrogen-like states.", "direct_multiphonon_cross_section_at_300_K_cm²": {"HSE06": 2.6e-15, "DD-r²SCAN": 2.9e-16, "HISS": 9.8e-16, "r²SCAN": 1.4e-15}, "its_range_among_the_hybrids_in_decades": 1.0, "in_HSE06": {"coupling_eV_per_u½Å": 0.0015, "coupling_taken_at": "Cd_Hf(-1)", "Sommerfeld_factor_at_300_K": 30.0, "coefficient_at_300_K_cm³_per_s": 1.7e-08, "cross_section_cm²": {"150 K": 5.3e-15, "450 K": 1.6e-15}, "its_activation_energy_near_300_K_eV": -0.03}}, "agreement_between_methods": {"the_level_lies": {"in the gap's lower half": "HSE06, DD-r²SCAN, HISS and r²SCAN"}, "the_lower_barrier_on_the_curves_is": {"the hole's": "HSE06, DD-r²SCAN, HISS and r²SCAN"}, "the_electron's_capture_is": {"inverted": "HSE06, DD-r²SCAN, HISS and r²SCAN"}, "the_hole's_capture_is": {"inverted": "HSE06, DD-r²SCAN and HISS", "not inverted": "r²SCAN"}, "range_of_λ_among_the_hybrids_as_percent_of_its_mean": 18}, "atoms_in_HSE06": {"orbital_that_takes_the_carrier": "By Löwdin's projections at x = 0.5 and one k-point, which can make like atoms differ, it has 55% on O7 (mostly p), 14% on O9 (mostly p) and 6% on O1 (mostly p), and 4% on the half of the atoms that is furthest from the defect.", "bonds_and_near_distances_that_change_most_Å_from_-1_to_-2": ["O7–O9 2.39 → 2.70", "Hf1–O7 2.130 → 1.996", "O11–Hf2 2.151 → 2.271", "O7–Cd1 2.455 → 2.337", "O8–Hf1 2.140 → 2.251", "Hf2–O7 2.082 → 1.976", "O10–Hf1 2.173 → 2.260"], "columns": "atom | place at x = 0, in Å from the defect's middle | move to x = 1, in Å | moments at x = 0 and 1, in μB | Bader charges likewise", "nearest_atoms": ["Cd1 | 0.00 0.00 0.00 | 0.00 -0.03 0.01 | 0.03 0.00 | 1.39 1.39", "O1 | 1.84 1.02 0.41 | 0.02 0.01 -0.06 | 0.04 0.00 | -1.30 -1.32", "O2 | 1.15 -1.72 -0.68 | 0.01 -0.01 -0.04 | 0.01 0.00 | -1.32 -1.32", "O3 | -0.74 1.47 -1.48 | 0.00 0.00 0.00 | 0.01 0.00 | -1.37 -1.37", "O4 | -1.19 1.56 1.28 | -0.01 0.01 0.00 | 0.00 0.00 | -1.37 -1.38", "O5 | -1.62 -1.28 1.11 | -0.08 0.00 0.00 | 0.03 0.00 | -1.37 -1.39", "O6 | -1.25 -1.21 -1.71 | 0.00 0.00 -0.01 | 0.00 0.00 | -1.39 -1.39", "O7 | 0.74 -0.72 2.23 | 0.02 -0.03 -0.13 | 0.66 0.00 | -0.91 -1.33", "Hf1 | 2.54 0.41 2.23 | -0.12 -0.07 -0.03 | 0.01 0.00 | 2.76 2.76", "Hf2 | -0.54 -2.31 2.65 | 0.09 0.09 -0.01 | 0.00 0.00 | 2.76 2.75", "O8 | 4.12 1.48 1.25 | 0.00 -0.01 -0.01 | 0.00 0.00 | -1.41 -1.41", "O9 | 0.34 -1.52 4.45 | -0.08 -0.12 0.15 | 0.17 0.00 | -1.27 -1.36", "O10 | 3.60 1.40 3.84 | -0.03 -0.02 0.00 | 0.00 0.00 | -1.41 -1.42", "O11 | -1.54 -3.79 3.85 | 0.00 -0.01 0.00 | 0.00 0.00 | -1.41 -1.41"]}, "curves_in_HSE06": {"columns": "x | Q in u½Å | the cell's energy in eV above its own minimum, of Cd_Hf(-1) | of Cd_Hf(-2). Brackets mark a point that the curve leaves out, as one charge's electrons are changing their state there or before it, and a dash one that wasn't obtained.", "points": ["-1.64 | -5.16 | 2.621 | 7.358", "-1.23 | -3.88 | 1.416 | 5.215", "-0.83 | -2.61 | 0.616 | 3.466", "-0.43 | -1.34 | 0.156 | 2.090", "0.00 | 0.00 | 0.000 | 1.019", "0.25 | 0.79 | 0.049 | 0.573", "0.50 | 1.57 | 0.186 | 0.254", "0.75 | 2.36 | 0.393 | 0.064", "1.00 | 3.14 | (0.628) | 0.000", "1.37 | 4.31 | (0.903) | 0.141", "1.77 | 5.55 | – | 0.602", "2.16 | 6.80 | – | 1.403", "2.58 | 8.11 | – | 2.603"]}, "host_crystal": {"primitive_cell_Å": ["5.1136 0.0000 -0.0068", "0.0000 5.1816 0.0000", "-0.8647 0.0000 5.2237"], "supercell_matrix": [[-1, 2, -1], [1, 2, 1], [2, -1, -1]], "nearest_image_Å": 12.4, "means_over_directions_in_r²SCAN": {"optical_permittivity": 4.55, "static_permittivity": 17.6, "mean_longitudinal_optical_phonon_meV": 83}, "masses_of_one_band_and_valley_in_HSE06": {"electron": {"density_of_states": 1.6, "harmonic_mean": 1.3}, "hole": {"density_of_states": 3.1, "harmonic_mean": 2.7}}}, "notes_on_the_results": {"notes_with_values_in_HSE06_unless_they_name_another_method": ["Cd_Hf(-1) is never the lowest charge (a negative U), by at least 0.21 eV: 0 and -2 are equal at 1.31 eV from the valence band's edge.", "In HSE06 the carrier changes its orbital on the defect between the minima. The curves keep to one orbital, so barriers beyond that change are less sure."]}, "run_times": ["HSE06 relaxation and search for lower electronic states in our DFT code, 3 runs (144 atoms): 26 to 34 s each on one H200.", "HSE06 in our DFT code: both charges' relaxations, the points of both curves, and the searches for lower electronic states (144 atoms): 217 s on one H200.", "HSE06 relaxation of the perfect supercell, and band edges in the primitive cell, in our DFT code (144 atoms): 19 s on one H200.", "HSE06 electron–phonon couplings with the band edges in our DFT code (144 atoms): 160 s on one H200.", "DD-r²SCAN in our DFT code: both charges' relaxations, the points of both curves, and the searches for lower electronic states (144 atoms): 283 s on one H200.", "DD-r²SCAN relaxation of the perfect supercell, and band edges in the primitive cell, in our DFT code (144 atoms): 17 s on one H200.", "HISS in our DFT code: both charges' relaxations, the points of both curves, and the searches for lower electronic states (144 atoms): 282 s on one H200.", "HISS relaxation of the perfect supercell, and band edges in the primitive cell, in our DFT code (144 atoms): 49 s on one H200.", "r²SCAN in our DFT code: both charges' relaxations, the points of both curves, and the searches for lower electronic states (144 atoms): 1,268 s on 32 vCPUs (Intel Xeon).", "r²SCAN relaxation of the perfect supercell, and band edges in the primitive cell, in our DFT code (144 atoms): 20 s on 32 vCPUs (AMD EPYC)."]}